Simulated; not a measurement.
{"formula": "Tl3LaSb2Se6", "space_group": "C2/m", "property": "relaxed structure and formation energy", "method": {"name": "r²SCAN+rVV10", "program": "our DFT code"}, "notes": ["A learned potential took the relaxation's first steps, and DFT finished it. No distortion of lower symmetry was looked for, except any that an order of spins or orbitals brings, so the crystal may be unstable against one.", "The values with spin–orbit coupling rest on a further run, with no atom moved. All the others leave it out. In our tests on six compounds, our DFT code and VASP differed by 0.01 eV per atom on average in the coupling's effect on the formation energy.", "The hull is built from a list of measured and predicted phases of these elements, in the same method. Most of those were relaxed by a learned potential and then loosely by DFT, which in a few left the potential's cell as it was.", "Without spin–orbit coupling, which lowers free atoms of Tl, Pb, Bi and Po, the cohesive energy is too high.", "A label such as Tl1 counts that element's sites, in the structure's order.", "Our list of phases has no other structure of this formula, so none was compared.", "Without spin–orbit coupling, a narrow gap in r²SCAN+rVV10 of a compound of Sb, Te, Hg or Tl can be too wide as well as too narrow.", "With spin–orbit coupling a gap in r²SCAN+rVV10 is usually too narrow, so it needn't be nearer the real one than the gap without."], "structure": {"cell": {"a": 7.359, "b": 12.699, "c": 7.932, "beta": 107.9}, "sites": [["Tl", "2a", 0, 0, 0], ["Tl", "4g", 0, 0.3372, 0], ["La", "2d", 0, 0.5, 0.5], ["Sb", "4h", 0, 0.1662, 0.5], ["Se", "4i", 0.2237, 0, 0.7088], ["Se", "8j", 0.2448, 0.3279, 0.7152]], "relaxed_in": "r²SCAN+rVV10", "before_relaxation": {"source": "a calculated one from the Alexandria database", "space_group": "C2/m", "cell": {"a": 7.452, "b": 12.875, "c": 8.028, "beta": 107.96}, "sites": [["Tl", "2a", 0, 0, 0], ["Tl", "4g", 0, 0.3357, 0], ["La", "2d", 0, 0.5, 0.5], ["Sb", "4h", 0, 0.1661, 0.5], ["Se", "4i", 0.2246, 0, 0.7071], ["Se", "8j", 0.2429, 0.3283, 0.7115]]}}, "values": {"formation_energy_eV_per_atom": -0.798, "energy_above_hull_meV_per_atom": 12, "cohesive_energy_eV_per_atom": 3.56, "band_gap_eV": 0.88, "gap_is_direct": false, "least_direct_gap_eV": 1.04, "density_g_per_cm3": 6.92, "volume_Å3_per_atom": 29.39, "magnetic_order": "none", "formation_energy_with_spin_orbit_eV_per_atom": -0.76, "band_gap_with_spin_orbit_eV": 0.73, "least_direct_gap_with_spin_orbit_eV": 0.89, "dimensions_of_bonding": 3, "is_polar": false, "nearest_neighbours_Å": {"Sb–Se": 2.87, "La–Se": 2.99, "Tl–Se": 3.22}, "neighbours": {"Tl1": "6 Se (2 at 3.22 and 4 at 3.29 Å) [TlSe₆ octahedron, angles 79 to 101°]", "Tl2": "6 Se (2 at 3.23, 2 at 3.29 and 2 at 3.30 Å) [TlSe₆ octahedron, angles 79 to 102°]", "La": "6 Se (2 at 2.99 and 4 at 3.01 Å) [LaSe₆ octahedron, angles 86 to 94°]", "Sb": "6 Se (2 at 2.87, 2 at 2.90 and 2 at 2.91 Å) [SbSe₆ octahedron, angles 85 to 92°]", "Se1": "2 Sb at 2.87 Å, 1 La at 2.99 Å and 3 Tl (1 at 3.22 and 2 at 3.29 Å)", "Se2": "2 Sb at 2.90 and 2.91 Å, 1 La at 3.01 Å and 3 Tl (1 at 3.23, 1 at 3.29 and 1 at 3.30 Å)"}, "lowest_mixture_of_other_formulas": [{"formula": "TlSbSe2", "space_group": "P2_1/m", "share_of_atoms": 0.533, "formation_energy_eV_per_atom": -0.389, "structure_is_from": "the Materials Project"}, {"formula": "TlLa5Se8", "space_group": "I-4", "share_of_atoms": 0.233, "formation_energy_eV_per_atom": -2.163, "structure_is_from": "the Materials Project"}, {"formula": "Tl3SbSe3", "space_group": "P2_13", "share_of_atoms": 0.233, "formation_energy_eV_per_atom": -0.42, "structure_is_from": "the Materials Project"}], "energy_above_that_mixture_meV_per_atom": 12}, "notes_on_the_results": {"notes": ["Through its 6 Se, each Tl shares edges with 6 Tl, 2 La and 4 Sb, and corners with 2 La and 4 Sb. Through its 6 Se, La shares edges with 6 Tl and 6 Sb, and corners with 6 Tl. Through its 6 Se, Sb shares edges with 6 Tl, 3 La and 3 Sb, and corners with 6 Tl.", "The formation energy is relative to hcp Tl, double hcp La, rhombohedral Sb and trigonal Se.", "No moments survive from a start with parallel spins.", "The band gap is indirect, from a point near k = (0.04, 0, 0.07) to the zone-boundary point k = (0, 1, 0). The least direct gap lies at the zone-boundary point k = (0, 1, 0). Here k is in the reciprocal axes of the conventional cell."], "on_the_method": {"known_error": "On compounds with a large volume per atom in our tests, it missed measured formation enthalpies by 0.06 eV per atom and volumes by 1.7% on average. Its competing phases and elements may have used any of our builds. Put on one zero, their energies agreed within 0.13 meV per atom in nine of ten, but about one magnetic run in fifty ended in another state."}}, "run_times": {"relaxation_and_ground_state": ["The learned potential PET-MAD, first guess at the structure, which DFT may not use (12 atoms): 9 s on 4 vCPUs (AMD EPYC).", "Our DFT code, r²SCAN+rVV10 single point, 2 runs (12 atoms, 3×3×3 k-mesh): 15 s and 26 s (spin-polarised) on 4 vCPUs (Intel Xeon).", "Our DFT code, r²SCAN+rVV10 relaxation, 2 runs (12 atoms): 13 s (3×3×3 k-mesh, 7 steps) and 19 s (5×5×5 k-mesh, 4 steps) on 16 vCPUs (Intel Xeon).", "Our DFT code, r²SCAN+rVV10 single point with band energies, 2 runs (12 atoms, 3×3×3 k-mesh): 12 s (bands at 69 k-points) and 14 s (bands at 34 k-points) on 16 vCPUs (Intel Xeon).", "Our DFT code, r²SCAN+rVV10 single point with band energies (12 atoms, 3×3×3 k-mesh, bands at 11 k-points): 18 s on 4 vCPUs (Intel Xeon).", "Our DFT code, r²SCAN+rVV10+SOC single point with band energies, 2 runs (12 atoms, 3×3×3 k-mesh): 11 s (bands at 10 k-points) and 19 s (with a search for the band edges over many further k-points) on 16 vCPUs (Intel Xeon).", "Together these used 28 vCPU-minutes."]}}